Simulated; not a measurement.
{"formula": "Ti2NiCu", "space_group": "P4/mmm", "property": "magnetic ground state among collinear orders", "method": {"name": "r²SCAN", "program": "dft", "known_error": "On metals with no moment on V to Ni or in an f shell in our tests, it told rightly whether a magnet has a net moment or is an antiferromagnet in 4 of 7, gave moments to 7 of 18 that have no magnetic order, and made weak magnets' moments several times too large. Its competing phases and elements may have used any of our builds. Put on one zero, their energies agreed within 0.13 meV per atom in nine of ten, but about one magnetic run in fifty ended in another state."}, "notes": ["The moments are spins alone, and a site's is that within a sphere whose radius is about 0.4 of its atom's shortest bond.", "Plain r²SCAN's moments in the antiferromagnetic metals that we tested were about right where the measured ones are large, but 1 to 2 μB too high where those are about 2 μB or less. Plain r²SCAN also gives moments, small or large, to many metals that have no magnetic order."], "caution": "Some of these results are doubtful; see the notes after them.", "structure": {"cell": {"a": 2.967, "c": 6.298}, "sites": [["Ti", "2g", 0, 0, 0.2426], ["Ni", "1c", 0.5, 0.5, 0], ["Cu", "1d", 0.5, 0.5, 0.5]], "relaxed_in": "r²SCAN", "starting_structure": "a calculated one from the Materials Project"}, "values": {"magnetic_order": "antiferromagnetic", "kind_of_order_is_decided_in_this_method": false, "net_moment_μB_per_formula_unit": 0.0, "site_moments_μB": {"Ti": [0.5, -0.5], "Ni": [0.27, -0.27]}, "list_of_orders": [{"order": "parallel spins (0.4 μB on Ni)", "energy_meV_per_magnetic_atom": 0}, {"order": "the ground state's order (spins opposed in none of the Ti–Ti pairs at 3.00 Å, none of the Ni–Ni pairs at 3.01 Å and all of the Ti–Ti pairs at 3.15 Å)", "energy_meV_per_magnetic_atom": 0.2}, {"order": "spins opposed in 1/5 of the Ti–Ti pairs at 3.00 Å and none at 3.15 Å (no moment on Ni)", "energy_meV_per_magnetic_atom": 0.8}]}, "ground_state": {"method": "r²SCAN", "program": "dft", "energy_above_hull_meV_per_atom": 76}, "notes_on_the_results": {"notes": ["By their coarse meshes of k-points, the list's energies can be several meV off.", "Another structure of this formula, one from the Materials Project in space group Pmm2, lies 25 meV per atom below the crystal.", "The magnetic order is undecided, since the lowest states are too close to rank with confidence. One of them has a net moment of 2.1 μB per formula unit, and the values are for another. Spins are parallel out to 3.06 Å, and opposed in all of the Ti–Ti pairs at 3.24 Å and in none of the Ni–Ni pairs at 4.20 Å. The spins form (001) layers 1.5 to 3.2 Å apart, three up and three down.", "This is the lowest state found from 15 collinear starts. The list's distances and energies, per Ti or Ni atom, are from rougher runs with fewer k-points, on the structure relaxed from parallel spins. With the two compared states relaxed and with the full k-points, this state lies 2.8 meV per Ti or Ni atom below parallel spins. The list leaves out further states, from +8.7 up."]}}